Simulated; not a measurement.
{"formula": "Ba3B2N4", "space_group": "P2_12_12_1", "property": "refractive index and optical absorption", "method": {"name": "r²SCAN by independent particles, moved to HSE06's gap, without excitons, local fields, phonons or spin–orbit coupling", "program": "dft", "known_error": "In our tests on 54 crystals with direct gaps over 1.2 eV, it missed the refractive index measured below the gap by 3% on average, while Abbe numbers were about a quarter too high, and absorption near the edge was often only half the measured."}, "notes": ["Local fields, which are strong in a molecule or a molecular ion, would lower the index most along its bonds, and can halve the birefringence.", "The onsets share the error of HSE06's gap. In our tests on 150 semiconductors to which it gave 1 to 4 eV, HSE06 missed the measured gap by 0.3 eV on average, and was up to about 1 eV too narrow in ionic ones.", "The remaining notes are on the crystal's structure and ground state.", "The gap in r²SCAN is typically 20 to 30% too narrow, by our tests."], "structure": {"cell": {"a": 4.261, "b": 11.063, "c": 14.795}, "sites": [["Ba", "4a", 0.0982, 0.1878, 0.386], ["Ba", "4a", 0.1488, 0.4628, 0.8296], ["Ba", "4a", 0.2263, 0.345, 0.093], ["B", "4a", 0.0952, 0.0002, 0.0209], ["B", "4a", 0.234, 0.1421, 0.7614], ["N", "4a", 0.0678, 0.3995, 0.4954], ["N", "4a", 0.0912, 0.2466, 0.7422], ["N", "4a", 0.148, 0.9662, 0.2839], ["N", "4a", 0.2142, 0.1112, 0.0367]], "relaxed_in": "r²SCAN", "starting_structure": "a measured one from the Crystallography Open Database"}, "values": {"refractive_index_at_long_wavelengths": 2.04, "electronic_permittivity": 4.17, "refractive_index_at_589_nm": 2.12, "refractive_index_at_589_nm_by_polarisation": {"along a": 2.07, "along b": 2.24, "along c": 2.03}, "birefringence_at_long_wavelengths": 0.173, "birefringence_at_589_nm": 0.202, "abbe_number": 19, "onset_of_direct_absorption_at_1_per_μm_eV": 3.85, "onset_above_band_gap_eV": 0.28, "onset_of_direct_absorption_at_10_per_μm_eV": 4.09, "direct_absorption_at_589_nm_per_μm": 0, "efficiency_of_an_ideal_solar_cell_0.5_μm_thick_by_direct_absorption_percent": 0.2}, "ground_state": {"method": "r²SCAN", "program": "dft", "energy_above_hull_meV_per_atom": 0, "magnetic_order": "none"}, "notes_on_the_results": {"notes": ["Every transition is moved up by 0.71 eV, which makes the least direct gap 3.75 eV, as in HSE06. The band gap in HSE06 is 3.57 eV, and without phonons nothing is absorbed between the two.", "The transition across r²SCAN's least direct gap, at Γ, is forbidden or nearly so: its Kane energy 2|p|²/m is under 0.01 eV. The first transition at that point whose mean Kane energy is 1 eV or more lies 0.89 eV higher.", "Some polarisation reaches 1 per μm at 3.82 eV, and at 3.90 eV all of them do, a spread of 0.08 eV. By axis, it is first reached at 3.82 eV along a, 3.90 eV along b and 3.84 eV along c.", "Up to 11 eV, the mean ε₂, smoothed, has peaks of 3.3 at 4.7 eV and 4.6 at 7.7 eV."]}, "run_times": {"this_property": ["HSE06 single point with band energies (36 atoms, 12 k-points, bands at 3 k-points): 57 s on 32 vCPUs (AMD EPYC).", "r²SCAN single point with independent-particle optics, 2 runs (36 atoms, 32 k-points): 35 s (1 k-point for the optics, 124 empty bands) and 30 min (195 empty bands) on 16 vCPUs (AMD EPYC).", "Together these used 8.5 vCPU-hours."]}}